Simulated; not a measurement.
{"formula": "PrB6", "space_group": "Pm-3m", "property": "relaxed structure and ground state", "method": {"name": "r²SCAN+rVV10", "program": "our DFT code", "in_general": "The crystal is relaxed with density functional theory in our DFT code, a plane-wave PAW code, using r²SCAN+rVV10, with spin. That is r²SCAN, a meta-GGA functional, with the nonlocal rVV10 term for dispersion forces. DFT starts from a learned potential's guess (PET-MAD or PET-OMat) where that lies near the starting structure, and from the starting structure too where the guess goes far. A few collinear magnetic orders are tried wherever a moment survives, and the relaxation keeps the starting symmetry unless such an order lowers it. All this is at 0 K, for perfectly ordered crystals, without zero-point energy, spin–orbit coupling or a Hubbard U.", "caveats": ["Holding 4f in the core leaves false steps in formation energy. Beyond La's own error against measurement, our sesquioxides in plain r²SCAN are bound too weakly by 0.4 eV for each Pr, 0.25 for Nd and 0.1 for Sm, and too strongly by up to 0.1 for Tb to Er and 0.2 for Tm.", "The steps are smaller in alloys. The energy above competing phases mostly cancels these steps. A frozen 4f shell overstates the lanthanides' contraction. In our r²SCAN tests against measured cells, insulators' volumes were typically 2% too large with Pr or Nd and 1 to 2% too small with Dy to Tm, against 0.5% too large with Y, La or Lu.", "Our PAW files hold the 4f electrons of Pr in the core, as those of a trivalent ion, so its 4f moments and levels are left out unless a method treats that shell by name."]}, "notes": ["Pr is calculated as trivalent, with its 4f electrons held in the core, so their moment and levels are left out. Its PAW file is pslibrary's, regenerated by Quantum ESPRESSO 7.5's atomic code with an added f projector that was set by agreement with VASP.", "Holding 4f in the core leaves false steps in formation energy. Beyond La's own error against measurement, our sesquioxides in plain r²SCAN are bound too weakly by 0.4 eV for each Pr, 0.25 for Nd and 0.1 for Sm, and too strongly by up to 0.1 for Tb to Er and 0.2 for Tm. Gd's and Lu's, with 4f in the valence, are 0.15 and 0.2 too weak on that scale. The steps are smaller in alloys. The energy above competing phases mostly cancels these steps. A frozen 4f shell overstates the lanthanides' contraction. In our r²SCAN tests against measured cells, insulators' volumes were typically 2% too large with Pr or Nd and 1 to 2% too small with Dy to Tm, against 0.5% too large with Y, La or Lu."], "structure": {"cell": {"a": 4.135}, "sites": [["Pr", "1a", 0, 0, 0], ["B", "6f", 0.1999, 0.5, 0.5]], "relaxed_in": "r²SCAN+rVV10", "starting_structure": "a measured one from the Crystallography Open Database", "before_relaxation": {"space_group": "Pm-3m", "cell": {"a": 4.121}, "sites": [["Pr", "1a", 0, 0, 0], ["B", "6f", 0.207, 0.5, 0.5]]}}, "values": {"volume_Å3_per_atom": 10.1, "density_g_per_cm3": 4.83, "formation_energy_eV_per_atom": -0.555, "band_gap_eV": 0.0, "magnetic_order_without_4f_moments": "none"}, "measured": ["Measured at an unlisted temperature: a = 4.121 Å (Wyckoff, The Structure of Crystals, supplement to the second edition, 1935; COD 5910067). Cells that old were often given in kX units, and so may be 0.2% too short. The relaxed volume is 1.0% larger. In the measured cell, the relaxed fractional coordinates put every atom within 0.03 Å of its measured place."], "notes_on_the_results": {"notes": ["Relaxed PrB₆: space group Pm-3m, 7 atoms in the primitive cell, 10.10 Å³ per atom, 4.83 g/cm³", "Neighbours: Pr has 24 B at 3.04 Å. B has 5 B (1 at 1.65 and 4 at 1.76 Å) and 4 Pr at 3.04 Å.", "Formation energy: −0.555 eV per atom, from double hcp Pr (space group P6_3/mmc) and α-rhombohedral B (space group R-3m).", "Magnetism: no moments survive from a start with parallel spins. Pr's 4f moment is left out, since its 4f electrons are held in the core.", "Band gap (r²SCAN+rVV10): none, so it is a metal. The density of states at the Fermi level, averaged over about 0.1 eV, is 0.10 per eV per atom."]}, "run_times": {"this_calculation": ["Our DFT code, r²SCAN+rVV10 single point, 4 runs (7 atoms): from 4 s (128 k-points, spin-polarised) to 5 s (500 k-points, spin-polarised, light settings) on 4 vCPUs (AMD EPYC), summing to 18 s.", "Our DFT code, r²SCAN+rVV10 relaxation (7 atoms, 9×9×9 k-mesh, 5 steps): 7 s on 4 vCPUs (AMD EPYC).", "Our DFT code, r²SCAN+rVV10 single point with band energies (7 atoms, 686 k-points, bands at 118 k-points): 5 s on 4 vCPUs (AMD EPYC).", "Together these used 2.0 vCPU-minutes."]}}